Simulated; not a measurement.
{"formula": "Ti3SnO8", "space_group": "Immm", "property": "effective masses", "method": {"name": "r²SCAN without spin–orbit coupling or phonons, as the bare bands' conductivity masses, averaged over each edge's carriers at 300 K", "program": "The DFT code and BoltzTraP2 26.3.1", "known_error": "In our tests against HSE06 with spin–orbit coupling, r²SCAN's mean masses were 8% off for the electrons of 12 semiconductors and 13% off for the holes of nine, which were mostly too light."}, "notes": ["A carrier's mass is the harmonic mean over directions.", "The distance to the next band is the least at one k-point, among the states within 0.1 eV of the edge.", "The remaining notes are on the crystal's structure and ground state.", "Another structure of this formula, one from Alexandria in space group P2, lies 14 meV per atom below the crystal.", "The gap in r²SCAN is typically 20 to 30% too narrow, by our tests."], "structure": {"cell": {"a": 6.032, "b": 6.565, "c": 6.568}, "sites": [["Ti", "2a", 0, 0, 0], ["Ti", "4f", 0.2513, 0.5, 0], ["Sn", "2b", 0, 0.5, 0.5], ["O", "4i", 0, 0, 0.3072], ["O", "4j", 0.5, 0, 0.3105], ["O", "8n", 0.2384, 0.1997, 0]], "relaxed_in": "r²SCAN", "starting_structure": "an ordered model of a disordered alloy, made by putting other elements into a structure from the Materials Project or the Crystallography Open Database and relaxing it with the learned potential PET-OMat"}, "values": {"electron_mass_mₑ": 1.1, "electron_masses_by_direction_mₑ": {"along c": 0.73, "along a": 0.77, "along b": 6.0}, "electron_density_of_states_mass_mₑ": 1.4, "effective_density_of_conduction_states_at_300_K_per_cm3": 4.3e+19, "conduction_bottom_at": "Γ", "distance_to_the_next_conduction_band_eV": 0.15, "hole_mass_mₑ": 1.9, "hole_masses_by_direction_mₑ": {"along c": 1.6, "along b": 1.8, "along a": 2.6}, "hole_density_of_states_mass_mₑ": 2.0, "effective_density_of_valence_states_at_300_K_per_cm3": 7.1e+19, "valence_top_at": "Γ", "distance_to_the_next_valence_band_eV": 0.51}, "ground_state": {"method": "r²SCAN", "program": "dft", "energy_above_hull_meV_per_atom": 37, "magnetic_order": "none"}, "run_times": {"this_property": ["r²SCAN single point with band energies (12 atoms, 4×4×4 k-mesh, bands at 89 k-points): 11 s on 4 vCPUs (AMD EPYC).", "r²SCAN single point with band energies, 4 runs (12 atoms, 4×4×4 k-mesh): from 7 s (bands at 286 k-points) to 9 s (bands at 320 k-points) on 16 vCPUs (AMD EPYC), summing to 30 s.", "BoltzTraP2, band interpolation and Boltzmann transport (12 atoms, 3 bands, 598 irreducible k-points): 6 s on 4 vCPUs (Intel Xeon).", "Together these used 9.1 vCPU-minutes."]}}